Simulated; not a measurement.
{"formula": "Li2AgGe", "space_group": "R-3m", "property": "Seebeck coefficient against doping and temperature", "of": {"carriers": "electrons"}, "method": {"name": "Boltzmann equation at a constant relaxation time, on HSE06's bands with spin–orbit coupling, as our own script fitted them to its levels and r²SCAN's", "program": "The DFT code and BoltzTraP2 26.3.1", "known_error": "In our tests on five undoped semimetals at 300 K, it had the wrong sign in two, and missed the measured coefficients by 8 to 79 μV/K, while it gave another, Fe₂VAl, a false gap of about 1 eV. In later tests with the DFT code on ScAs and WSi₂, whose bands overlap by over 1 eV, it had the right signs, and missed their small coefficients by up to 7 μV/K. Our only test on a doped crystal whose bands overlap by over 0.1 eV in r²SCAN was Cu₃SbSe₄, which is really a semiconductor, and there it missed measured coefficients by up to 370 μV/K. Our checks add no k-points between the lines that a note describes, so a value can occasionally be off by several times what they show, above all where many bands cross near an edge, as in a supercell."}, "notes": ["Each mass is that of one parabolic band with as many electrons and the same conductivity or Seebeck coefficient. Those are of the electrons alone, and count the undoped crystal's own among them. The Seebeck mass is null where no such band was found.", "The values without an axis are for grains of all orientations side by side.", "While one sign of carrier conducts, the coefficient depends on how the relaxation time changes with energy, and not on its length. The second set of values has scattering in proportion to the density of states, which in doped crystals missed measurements by more, nearly always falling short, and sometimes had the wrong sign. Among undoped semimetals it had the measured sign in CoSi, NbP, NbAs, TaAs and ScAs, but on r²SCAN's bands not in Fe₂VAl.", "Doping only moves the Fermi level in the static crystal's bands, which is crude at 10²¹ per cm³. Phonon drag and polarons are left out, and whether the crystal can be so doped or so heated isn't calculated."], "caution": "Some of these results are doubtful; see the notes after them.", "values": {"net_doping_per_cm3": [1e+18, 1e+19, 1e+20, 1e+21], "seebeck_coefficient_microvolt_per_K": {"300 K": [3, 3, 3, 3], "600 K": [6, 6, 6, 6], "900 K": [9, 9, 9, 9]}, "seebeck_coefficient_with_scattering_by_density_of_states_microvolt_per_K": {"300 K": [1, 1, 1, 18], "600 K": [5, 5, 7, 17], "900 K": [8, 8, 9, 16]}, "seebeck_coefficient_by_axis_microvolt_per_K": {"a": {"300 K": [null, null, null, 3], "600 K": [null, null, null, null], "900 K": [null, null, null, null]}, "c": {"300 K": [null, null, null, null], "600 K": [null, null, null, null], "900 K": [null, null, null, null]}}, "conductivity_over_relaxation_time_1e18_per_ohm_m_s": {"300 K": [null, null, null, null], "600 K": [null, null, null, null], "900 K": [null, null, null, null]}, "conductivity_over_relaxation_time_by_axis_1e18_per_ohm_m_s": {"a": {"300 K": [null, null, null, 560], "600 K": [null, null, null, null], "900 K": [null, null, null, null]}, "c": {"300 K": [null, null, null, null], "600 K": [null, null, null, null], "900 K": [null, null, null, null]}}, "undoped_seebeck_coefficient_microvolt_per_K": {"300 K": 3, "600 K": 6, "900 K": 9}, "undoped_seebeck_coefficient_with_scattering_by_density_of_states_microvolt_per_K": {"300 K": 1, "600 K": 5, "900 K": 8}, "undoped_seebeck_coefficient_by_axis_microvolt_per_K": {"a": {"300 K": null, "600 K": null, "900 K": null}, "c": {"300 K": null, "600 K": null, "900 K": null}}, "undoped_conductivity_over_relaxation_time_1e18_per_ohm_m_s": {"300 K": null, "600 K": null, "900 K": null}, "undoped_conductivity_over_relaxation_time_by_axis_1e18_per_ohm_m_s": {"a": {"300 K": null, "600 K": null, "900 K": null}, "c": {"300 K": null, "600 K": null, "900 K": null}}, "undoped_carriers_of_each_sign_per_cm3": {"300 K": 4.3e+21, "600 K": 4.3e+21, "900 K": 4.3e+21}, "fermi_level_above_the_conduction_band_bottom_eV": {"300 K": [1.21, 1.21, 1.22, 1.32], "600 K": [1.21, 1.21, 1.22, 1.32], "900 K": [1.21, 1.21, 1.22, 1.31]}, "conductivity_mass_in_electron_masses": {"300 K": [null, null, null, null], "600 K": [null, null, null, null], "900 K": [null, null, null, null]}, "seebeck_mass_in_electron_masses": {"300 K": [null, null, null, null], "600 K": [null, null, null, null], "900 K": [null, null, null, null]}, "overlap_of_these_bands_eV": 3.19}, "structure": {"cell": {"a": 4.444, "c": 42.676}, "sites": [["Li", "6c", 0, 0, 0.0927], ["Li", "6c", 0, 0, 0.1542], ["Li", "6c", 0, 0, 0.3421], ["Li", "6c", 0, 0, 0.4034], ["Ag", "6c", 0, 0, 0.2805], ["Ag", "6c", 0, 0, 0.4649], ["Ge", "6c", 0, 0, 0.0297], ["Ge", "6c", 0, 0, 0.2166]], "relaxed_in": "r²SCAN", "starting_structure": "a measured one from the Crystallography Open Database"}, "ground_state": {"method": "r²SCAN", "program": "dft", "energy_above_hull_meV_per_atom": 0, "magnetic_order": "none"}, "notes_on_the_results": {"notes": ["The bands are r²SCAN's, corrected by a fit to HSE06's own levels at 46 k-points. Near the edges the fit misses a point that is left out of it by about 7 meV, on average.", "The bands have an overlap of 3.19 eV, against an overlap of 2.92 eV in r²SCAN with spin–orbit coupling. A narrow gap or an overlap can change much with the method, and these results with it. HSE06 was made self-consistent on a thin k-mesh, which can widen a narrow gap by about 0.05 eV.", "The sums count the calculated bands' states within 1.2 eV of the band edges, with BoltzTraP2's limit on the Fermi function's argument (fd._FD_XMAX) set to 60. For the second set, our script finds the mean squared velocity at each energy in bins of 0.005 meV, on up to eight randomly shifted k-meshes.", "BoltzTraP2 interpolated the bands from 4,826 k-points that symmetry leaves distinct, and misses further points in and around the overlap by about 6 meV. The crystal's lattice planes lie up to 14.2 Å apart, so each k-point near a band edge was put on a line of 16 across the zone, at right angles to those planes. As a check, the sums were repeated with lines of half as many, and with a Fourier series that is smoother from one line to the next, and on a coarser mesh of the interpolated bands, each time with other random shifts. That changes the given tables of Seebeck coefficients and conductivities by 5% or less, with a coefficient's size taken as at least 86 μV/K and at most 500. Any that it changes by over 5%, or doesn't give, is null, as is an axis's coefficient wherever its conductivity is. So is any mass or power factor that rests on one, or itself changes by over 10%, or whose best doping isn't settled.", "If the real crystal has a gap, even HSE06 may leave it too narrow or closed, since the structure was relaxed without one, which can move the bonds that set it.", "The undoped crystal's own electrons and holes change the coefficient by 10 μV/K or more up to 10²¹ per cm³ at 300 K, up to 10²¹ at 600 K and up to 10²¹ at 900 K, and the second set's often at heavier doping and lower temperature too. Those values, of which some even have their sign reversed, hang on the overlap, and on giving electrons and holes the same relaxation time.", "The undoped values hang on the overlap, and the coefficient above all on the assumption that electrons and holes have the same relaxation time.", "No doping that was calculated gives the coefficient the carriers' own sign, so they have no power factor.", "The remaining notes are on the crystal's structure and ground state.", "Only estimates put some other structures of this formula higher, so one may still be lower. They rest partly on a stored DFT result in the DFT code's r²SCAN+rVV10, shifted by a fit to the scale of the DFT code's r²SCAN, and partly on a structure that a learned potential relaxed, and DFT didn't."]}, "run_times": {"this_property": ["r²SCAN+SOC single point with band energies, 12 runs (16 atoms, 256 k-points): from 15 s (bands at 17 k-points) to 61 s (bands at 89 k-points) on 16 vCPUs (AMD EPYC), summing to 7.9 min.", "Gaussian-process model of a hybrid's correction to the bands, 4 runs: 1 to 2 s each on 4 vCPUs (Intel Xeon), summing to 5 s.", "HSE06+SOC single point with band energies, 3 runs (16 atoms, 16 k-points, light settings): from 2.0 min (bands at 12 k-points) to 3.0 min (bands at 18 k-points) on 16 vCPUs (AMD EPYC), summing to 7.3 min.", "r²SCAN+SOC single point with band energies, 46 runs (16 atoms, 256 k-points): from 29 s to 7.9 min (both of those: bands at 90 k-points) on 16 vCPUs (Intel Xeon), summing to 89 min.", "BoltzTraP2, band interpolation and Boltzmann transport, 2 runs (16 atoms, 17 bands, 4,826 irreducible k-points): 4.6 to 5.5 min each on 16 vCPUs (Intel Xeon).", "BoltzTraP2, band interpolation and Boltzmann transport, 2 runs (16 atoms, 17 bands): 84 s (2,426 irreducible k-points) and 3.9 min (4,826 irreducible k-points) on 4 vCPUs (AMD EPYC).", "Together these used 31 vCPU-hours."]}}